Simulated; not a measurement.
{"formula": "Mg6Sb2PN", "space_group": "Fm-3m", "property": "refractive index and optical absorption", "method": {"name": "r²SCAN by independent particles, moved to HSE06's gap, without excitons, local fields, phonons or spin–orbit coupling", "program": "dft", "known_error": "In our tests on 54 crystals with direct gaps over 1.2 eV, it missed the refractive index measured below the gap by 3% on average, while Abbe numbers were about a quarter too high, and absorption near the edge was often only half the measured."}, "notes": ["The onsets share the error of HSE06's gap. In our tests on 150 semiconductors to which it gave 1 to 4 eV, HSE06 missed the measured gap by 0.3 eV on average, and was up to about 1 eV too narrow in ionic ones.", "The remaining notes are on the crystal's structure and ground state.", "With spin–orbit coupling a gap in r²SCAN is usually too narrow, so it needn't be nearer the real one than the gap without."], "caution": "Some of these results are doubtful; see the notes after them.", "values": {"refractive_index_at_long_wavelengths": 3.47, "electronic_permittivity": 12.1, "refractive_index_at_589_nm": 4.18, "abbe_number": null, "onset_of_direct_absorption_at_1_per_μm_eV": 1.24, "onset_above_band_gap_eV": 0.02, "onset_of_direct_absorption_at_10_per_μm_eV": 2.19, "direct_absorption_at_589_nm_per_μm": 8.4, "efficiency_of_an_ideal_solar_cell_0.5_μm_thick_by_direct_absorption_percent": 32.2}, "structure": {"cell": {"a": 9.176}, "sites": [["Mg", "24e", 0.2693, 0, 0], ["Sb", "8c", 0.25, 0.25, 0.25], ["P", "4a", 0, 0, 0], ["N", "4b", 0.5, 0.5, 0.5]], "relaxed_in": "r²SCAN", "starting_structure": "a calculated one from the Alexandria database"}, "ground_state": {"method": "r²SCAN", "program": "dft", "energy_above_hull_meV_per_atom": 65, "magnetic_order": "none"}, "notes_on_the_results": {"notes": ["Every transition is moved up by 0.13 eV, which makes the least direct gap 1.22 eV, as in HSE06. That is also its band gap.", "The transition across r²SCAN's least direct gap, at Γ, is allowed: its Kane energy 2|p|²/m is 2.64 eV, as a mean over polarisations. Several states lie at each end, and the Kane energy is summed over those at one end.", "Up to 8 eV, the mean ε₂, smoothed, has a peak of 27 at 3.7 eV.", "Light of 589 nm lies above the direct gap, so the index there is the real part of a complex one, which we haven't tested and which can change fast with the wavelength. The index rises by 0.5584 from 656 to 486 nm, for an Abbe number of 5.7, which doesn't count, since the crystal absorbs at or near those wavelengths.", "Sunlight (AM1.5G) offers 38.8 mA/cm² above the band gap of 1.22 eV, of which a film 500 nm thick on a mirror, with no reflection at its front, absorbs 37.6. With only the radiative loss of a perfect absorber with that gap, a film's efficiency would be 32.2%.", "Spin–orbit coupling, which is left out, narrows the least direct gap by 0.15 eV, and may move the onsets by as much.", "The remaining notes are on the crystal's structure and ground state.", "Without spin–orbit coupling, a narrow gap in r²SCAN of a compound of Sb, Te, Hg or Tl can be too wide as well as too narrow."]}, "run_times": {"this_property": ["HSE06 single point with band energies (10 atoms, 5×5×5 k-mesh, bands at 4 k-points): 25 s on 16 vCPUs (AMD EPYC).", "r²SCAN single point with independent-particle optics, 2 runs (10 atoms, 5×5×5 k-mesh): 8 s (1 k-point for the optics, 15 empty bands) and 29 s (38 empty bands) on 4 vCPUs (AMD EPYC).", "Together these used 9.1 vCPU-minutes."]}}